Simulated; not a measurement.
{"formula": "PbCo2(HPO4)(PO4)(OH)·H2O", "space_group": "P2_1/m", "property": "band gap and magnetic moments under pressure", "method": {"name": "r²SCAN+U (U = 2.3 eV on Co), from cells of slightly less and more volume with the shape and atoms relaxed, at 0 K", "program": "dft", "known_error": "In our tests of r²SCAN on nine mostly stiff crystals without moments, the gap's dE/d ln V was on average 1.0 eV from the measured one and its dE/dP 7 meV per GPa, though a soft crystal's error per GPa can be many times that, and those tests say nothing of a magnet's slopes."}, "notes": ["The slopes leave out spin–orbit coupling, which can change them.", "The remaining notes are on the crystal's structure and ground state.", "In our tests on oxides, the gap in r²SCAN with a U missed measured ones by 0.5 eV on average, and was about as often too wide as too narrow.", "r²SCAN+U can choose the wrong magnetic order, or give one to a crystal that really has none."], "caution": "Some of these results are doubtful; see the notes after them.", "values": {"gap_slope_with_pressure_meV_per_GPa": null, "gap_slope_with_log_volume_eV": null, "least_direct_gap_slope_with_log_volume_eV": null, "log_moment_slope_with_log_volume": null, "hydrostatic_bulk_modulus_GPa": null}, "structure": {"cell": {"a": 7.45, "b": 6.302, "c": 8.927, "beta": 114.03}, "sites": [["Pb", "2e", 0.4905, 0.25, 0.2651], ["Co", "2a", 0, 0, 0], ["Co", "2c", 0, 0, 0.5], ["H", "2e", 0.0521, 0.25, 0.2849], ["H", "2e", 0.2531, 0.25, 0.4623], ["H", "2e", 0.589, 0.25, 0.8825], ["H", "2e", 0.8075, 0.25, 0.1087], ["P", "2e", 0.2741, 0.25, 0.8248], ["P", "2e", 0.7106, 0.25, 0.6614], ["O", "2e", 0.1078, 0.25, 0.4123], ["O", "2e", 0.1793, 0.25, 0.9485], ["O", "2e", 0.4961, 0.25, 0.5347], ["O", "2e", 0.5052, 0.25, 0.9424], ["O", "2e", 0.842, 0.25, 0.5634], ["O", "2e", 0.9361, 0.25, 0.1075], ["O", "4f", 0.2341, 0.0472, 0.7229], ["O", "4f", 0.2509, 0.5525, 0.2265]], "relaxed_in": "r²SCAN+U (U = 2.3 eV on Co)", "starting_structure": "a measured one from the Crystallography Open Database"}, "ground_state": {"method": "r²SCAN+U", "program": "dft", "energy_above_hull_meV_per_atom": 0, "band_gap_eV": 3.58, "band_gap_with_spin_orbit_eV": 3.55, "magnetic_order": "ferrimagnetic", "kind_of_order_is_decided_in_this_method": false}, "notes_on_the_results": {"notes": ["The atoms move on by up to 0.42 Å once they are relaxed more tightly, even with no strain, so the numbers that follow may be far off, and don't count as results. With 2% less and more volume (steps of 0.02 in ln V), and the shape and atoms relaxed, in the same magnetic order, the pressure changes by +1.79 and −1.55 GPa, which is a bulk modulus of 83.3 GPa. Each 1% of volume changes a by 0.39%, b by 0.36% and c by 0.27%, and the angles too. The r²SCAN+U gap changes by −8 meV when squeezed and by +7 meV when stretched, so dE/d ln V is 0.37 eV and dE/dP is −4.4 meV per GPa. The least direct gap changes by +2 meV when squeezed and by −1 meV when stretched, so its dE/d ln V is −0.06 eV and its dE/dP is 0.8 meV per GPa. The integral of the spin density's size, which is 0.31 μB per atom, changes by −0.03% when squeezed and by +0.03% when stretched, so d ln m/d ln V is 0.01. The net moment doesn't change.", "Its elastic constants didn't settle whether the structure is mechanically stable, and these results are for it with its symmetry kept.", "The remaining notes are on the crystal's structure and ground state.", "The magnetic order is undecided, since the lowest states are too close to rank with confidence."]}, "run_times": {"this_property": ["r²SCAN+U relaxation in a fixed cell, 11 runs (38 atoms, 100 k-points, spin-polarised): from 2.4 min (4 steps) to 6.9 min (12 steps) on 16 vCPUs (AMD EPYC), summing to 53 min.", "r²SCAN+U single point with band energies, 3 runs (38 atoms, 100 k-points, spin-polarised): from 71 s (bands at 76 k-points) to 86 s (bands at 77 k-points) on 16 vCPUs (AMD EPYC), summing to 3.9 min.", "Together these used 15 vCPU-hours."]}}